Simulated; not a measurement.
{"formula": "SrCrO3", "space_group": "P4/mbm", "property": "band gap", "method": {"name": "HSE06, without phonons or spin–orbit coupling", "program": "dft", "known_error": "In our tests on 44 magnetic insulators of 3d metals, HSE06 missed the measured gap, mostly an edge of absorption, by 0.7 eV on average, and was usually too wide."}, "notes": ["HSE06 can hold up moments and open a false gap in a compound that is really a metal, as many with one d electron or a mixed valence are.", "The remaining notes are on the crystal's structure and ground state.", "r²SCAN+U can choose the wrong magnetic order, or give one to a crystal that really has none."], "structure": {"cell": {"a": 5.439, "c": 3.775}, "sites": [["Sr", "2a", 0, 0, 0], ["Cr", "2c", 0, 0.5, 0.5], ["O", "2d", 0, 0.5, 0], ["O", "4h", 0.2437, 0.7437, 0.5]], "relaxed_in": "r²SCAN+U (U = 1 eV on Cr)", "starting_structure": "a calculated one from the Open Quantum Materials Database"}, "values": {"band_gap_eV": 2.1, "gap_type": null, "least_direct_gap_eV": null, "sizes_of_the_largest_moments_within_atomic_spheres_μB": {"Cr": 1.64}}, "measured": ["Measured on SrCrO3 (tetragonal perovskite, P4/mmm): ordered moment 0.8 μB (for Cr, minority tetragonal phase)."], "ground_state": {"method": "r²SCAN+U", "program": "dft", "energy_above_hull_meV_per_atom": 31, "band_gap_eV": 0.52, "magnetic_order": "antiferromagnetic"}, "notes_on_the_results": {"notes": ["Whether the gap is direct is left open, since the calculated cell, of 20 atoms, is nearly 2 copies of a smaller one, whose bands it folds together.", "The remaining notes are on the crystal's structure and ground state.", "The crystal's structure is within 0.1 Å of space group Pm-3m.", "The crystal's relaxation began in space group Pnma with 20 atoms in the primitive cell, and ended within 0.03 Å of the higher symmetry of space group P4/mbm."]}, "run_times": {"this_property": ["HSE06 single point with band energies (20 atoms, 32 k-points, bands at 3 k-points, spin-polarised): 83 s on 16 vCPUs (Intel Xeon)."]}}